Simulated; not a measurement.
{"formula": "HfSnO4", "space_group": "I4_1md", "property": "large polarons", "method": {"name": "r²SCAN, by Fröhlich's model and Feynman's solution of it, from the band masses, the Born charges and the vibrations at Γ", "program": "dft", "known_error": "In our tests on six simple semiconductors and halides, the electrons' coupling lay within 20% of the value that follows from measurements in five (listed by Devreese, arXiv:cond-mat/0004497) and was half of it in CuCl (whose measured phonon we took from memory), and holes, edges of d or f bands and compounds of Pb, Bi or Po weren't tested."}, "notes": ["Spin–orbit coupling is left out. Where an edge is made of the levels of Hf or Sn, other than s levels, it can change that carrier's mass severalfold, and the other values change with the mass.", "Masses are in electron masses, at the polar phonons' energy from each band edge, and α is the Fröhlich coupling. The model leaves out short-range forces, which can trap a carrier whatever its α.", "The remaining notes are on the crystal's structure and ground state.", "The gap in r²SCAN is typically 20 to 30% too narrow, by our tests."], "caution": "Some of these results are doubtful; see the notes after them.", "structure": {"cell": {"a": 6.788, "c": 6.439}, "sites": [["Hf", "4a", 0, 0, 0], ["Sn", "4a", 0, 0, 0.4966], ["O", "8b", 0, 0.1952, 0.7461], ["O", "8b", 0, 0.1949, 0.25]], "relaxed_in": "r²SCAN", "starting_structure": "a calculated one from the Alexandria database"}, "values": {"electron_frohlich_coupling": 1.5, "electron_polaron_binding_meV": 112, "electron_polaron_mass_m_e": 0.46, "hole_frohlich_coupling": 3.39, "hole_polaron_binding_meV": 261, "hole_polaron_mass_m_e": 3.8, "mean_longitudinal_polar_phonon_meV": 73}, "ground_state": {"method": "r²SCAN", "program": "dft", "energy_above_hull_meV_per_atom": 50, "magnetic_order": "none"}, "notes_on_the_results": {"notes": ["ε∞ is 4.22 and ε₀ is 17.8, and 1/ε∞ − 1/ε₀, as a mean over directions, is 0.181. The longitudinal polar modes that screen most lie between 41 and 91 meV.", "Electrons, at Γ: the conductivity mass is 0.35, and α uses ⟨√m⟩² = 0.35. Summed over the polar modes, α is 1.50, and with a mean phonon of 73 meV the length √(ħ/2mω) is 12.2 Å. The polaron is bound by 112 meV, and its mass is 0.46.", "Holes, at Γ: the conductivity mass is 1.8, and α uses ⟨√m⟩² = 1.8. Summed over the polar modes, α is 3.39, and with a mean phonon of 73 meV the length √(ħ/2mω) is 5.3 Å. The polaron is bound by 261 meV, and its mass is 3.8. So heavy a carrier, with so short a length, may really be a small polaron, which this model doesn't describe.", "The remaining notes are on the crystal's structure and ground state.", "Learned potentials relaxed some other structures of this formula and put them higher, and DFT didn't calculate them, so one may still be lower."]}, "run_times": {"this_property": ["r²SCAN DFPT Γ-point phonons, permittivity and Born charges with their ground state (12 atoms, 4×4×4 k-mesh, further k-points of its own for the field's response): 30 s on 16 vCPUs (AMD EPYC).", "r²SCAN single point with band energies (12 atoms, 4×4×4 k-mesh, bands at 49 k-points): 18 s on 4 vCPUs (Intel Xeon).", "Together these used 9.2 vCPU-minutes."]}}